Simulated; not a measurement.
{"formula": "C6H20Br2N2O2", "space_group": "P-1", "property": "band gap", "method": {"name": "HSE06, without phonons or spin–orbit coupling, but for the values that name the coupling", "program": "dft", "known_error": "In our tests on crystals of molecules or rare-gas atoms, HSE06's gap was 2 to 4.6 eV narrower than our G₀W₀'s and 3.8 narrower than one measured band gap, though 0.3 above one edge of absorption."}, "notes": ["Coordinates of k are in the reciprocal axes of the conventional cell."], "values": {"band_gap_eV": 6.29, "gap_type": "indirect, but nearly direct", "valence_top_at": "zone-boundary point k = (0.5, 0, 0)", "conduction_bottom_at": "Γ", "least_direct_gap_eV": 6.3, "least_direct_gap_at": "Γ", "band_gap_with_spin_orbit_eV": 6.21}, "structure": {"cell": {"a": 6.272, "b": 6.739, "c": 7.058, "alpha": 71.04, "beta": 87.65, "gamma": 86.34}, "sites": [["C", "2i", 0.116, 0.4745, 0.3285], ["C", "2i", 0.1334, 0.2678, 0.8967], ["C", "2i", 0.2105, 0.3996, 0.5348], ["H", "2i", 0.0307, 0.3511, 0.2996], ["H", "2i", 0.0029, 0.2265, 1.0069], ["H", "2i", 0.0449, 0.7812, 0.3239], ["H", "2i", 0.2224, 0.3937, 0.9152], ["H", "2i", 0.2426, 0.5238, 0.2149], ["H", "2i", 0.2263, 0.9203, 0.5033], ["H", "2i", 0.2401, 0.1311, 0.9063], ["H", "2i", 0.2994, 0.5208, 0.564], ["H", "2i", 0.3161, 0.2602, 0.5508], ["H", "2i", 0.3104, 1.0245, 0.2885], ["O", "2i", 0.1815, 0.9648, 0.3632], ["N", "2i", 0.0396, 0.3423, 0.6938], ["Br", "2i", 0.3867, 0.7922, 0.8042]], "relaxed_in": "r²SCAN+rVV10", "starting_structure": "a measured one from the Crystallography Open Database"}, "ground_state": {"method": "r²SCAN+rVV10", "program": "dft", "energy_above_hull_meV_per_atom": 100, "band_gap_eV": 5.47, "magnetic_order": "none"}, "notes_on_the_results": {"notes": ["The gap with spin–orbit coupling is HSE06's, less the 0.08 eV that the coupling takes from the gap in r²SCAN on this structure.", "The remaining notes are on the crystal's structure and ground state.", "Its volume ends 7% smaller than in the measured structure from which it began. The calculation leaves out thermal and zero-point expansion."]}, "run_times": {"this_property": ["HSE06 single point with band energies (32 atoms, 3×3×3 k-mesh, bands at 7 k-points): 16 s on 16 vCPUs (AMD EPYC).", "r²SCAN single point, 2 runs (32 atoms): 5 s (36 k-points) and 10 s (144 k-points) on 16 vCPUs (AMD EPYC).", "r²SCAN single point with band energies, 2 runs (32 atoms, 36 k-points): 6 s (bands at 14 k-points) and 11 s (bands at 101 k-points) on 16 vCPUs (AMD EPYC).", "r²SCAN+SOC single point with band energies (32 atoms, 36 k-points, with a search for the band edges over many further k-points): 13 s on 16 vCPUs (AMD EPYC).", "Together these used 16 vCPU-minutes.", "Of these, the runs added for a study of the band edges with spin–orbit coupling (methods run: r²SCAN, r²SCAN+SOC) used 12 vCPU-minutes.", "A calculation may also rest on runs that weren't added for it."]}}